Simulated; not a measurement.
{"formula": "Hf5Zr5Ga6", "space_group": "Amm2", "property": "Bader charges", "method": {"name": "r²SCAN, with Bader's analysis of the density", "program": "our DFT code", "known_error": "In our tests on over 100 crystals, our DFT code's and VASP's mean charges of an element differed by 0.01 e in the median, and by about 0.3 e at most, in perchlorates, where our DFT code's match a calculation with all the electrons."}, "notes": ["Sites are numbered by element in the order of the structure's list, and are given only where an element's atoms differ by 0.05 e or more.", "A Bader charge is not an oxidation state: in a salt it's usually smaller, and in an alloy it also counts how the atoms share the space.", "Our own script averages the atoms' charges, and gives any maximum of the density on a bond between two like atoms of a non-metal or metalloid to those atoms.", "Electrons between the atoms, as in an electride, count as an atom's unless the density has a maximum there.", "The values leave out spin–orbit coupling."], "caution": "The crystal's structure or ground state is in some doubt; see the notes after the results.", "structure": {"cell": {"a": 5.729, "b": 13.869, "c": 8.043}, "sites": [["Hf", "2a", 0, 0, 0], ["Hf", "8f", 0.2499, 0.167, 0.2535], ["Zr", "2b", 0.5, 0, 0.5075], ["Zr", "4d", 0, 0.1213, 0.6322], ["Zr", "4e", 0.5, 0.1212, 0.8751], ["Ga", "2a", 0, 0, 0.3596], ["Ga", "2b", 0.5, 0, 0.1468], ["Ga", "4d", 0, 0.196, 0.9506], ["Ga", "4e", 0.5, 0.1967, 0.5566]], "relaxed_in": "r²SCAN", "starting_structure": "a calculated one from the Materials Project"}, "values": {"mean_charges_e": {"Hf": 1.02, "Zr": 1.14, "Ga": -1.81}, "charges_of_unlike_sites_e": {"Hf1": 0.97, "Hf2": 1.04}, "mean_basin_volumes_Å3": {"Hf": 17.1, "Zr": 18.1, "Ga": 23.9}}, "ground_state": {"method": "r²SCAN", "program": "our DFT code", "energy_above_hull_meV_per_atom": 0, "magnetic_order": "ferromagnetic", "kind_of_order_is_decided_in_this_method": false}, "notes_on_the_results": {"notes": ["The remaining notes are on the crystal's structure and ground state.", "The magnetic order is undecided, since a rougher run with opposed spins, which are slight within the atomic spheres, ended near or below parallel spins and wasn't followed up. DFT often gives a metal weak moments that the real one lacks, so this one's may not be real."]}, "run_times": {"this_property": ["Our DFT code, r²SCAN single point with Bader charges (16 atoms, 288 k-points, spin-polarised): 2.6 min on 16 vCPUs (AMD EPYC)."]}}